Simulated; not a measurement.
{"fragment": "SiH3SiH2", "formula": "Si2H5", "face": "IrSi(011)", "about": "Part of a network of reactions for the thermal atomic layer deposition of IrSi on itself. The slab was cut from the crystal at rev-vdW-DF2's lattice (a = 5.556, b = 3.295, c = 6.265 Å), and is 7.4 Å thick, with its lowest 50% of atoms held and Si outermost. In rev-vdW-DF2 it had the lowest surface energy, by only 1 to 3%, of 38 endings of 9 low-index faces that aren't polar, each in its smallest cell, at chemical potentials midway between those of the film's equilibria with its two neighbouring solids. In rev-vdW-DF2's tests of this slab with Cl, CO and an adatom, a finer k-mesh than the energies' moved an energy of adsorption by up to 0.03 eV (1.6%), and more held layers by 0.07 eV (4.1%), where the percentages are of those energies' mean size.", "method": "Plane-wave PAW DFT. rev-vdW-DF2 made the structures and vibrations, from starts that learned potentials proposed, and r²SCAN+rVV10, optB88-vdW and RPBE are single points on those structures. optB88-vdW is close kin to rev-vdW-DF2, so their agreement shows little, and RPBE has no dispersion, so it binds large fragments too weakly. A star marks what is adsorbed. Each fragment is alone in its cell on a clean face, where a film that grows is crowded and rough. Energies are electronic, with no zero-point energy unless they say so. The slab is Ir48Si48, with its lowest 48 atoms held, in a cell of 1.57 nm² by 25 Å, with a dipole correction. Its k-mesh is 2×2 shifted for structures and 2×2 shifted for energies, which are extrapolated from a Gaussian smearing of 0.2 eV. Each energy had a search for lower electronic states. rev-vdW-DF2's also tested for a magnet, and the other methods have spin only where it found one. Free molecules and solids were relaxed in rev-vdW-DF2 too, in cells and meshes of their own, and each method has one cutoff for them and the slab. Atoms count as bonded within 1.22 times the sum of their covalent radii plus 0.1 Å, and hollows of different stacking aren't told apart. Wavenumbers are with the slab held still, so by the reduced mass the stretch of a bond to one of its atoms is too low, by up to about half where that atom is much the lighter.", "search": "The learned potential PET-MAD relaxed 40 starts, which were made by docking it at random sites. It then tried 16 changes to the lowest. Another learned potential relaxed 96 more starts. DFT relaxed 3 of the proposed structures.", "known_errors": ["Against 9 binding energies of H, O and small molecules on Ru, Rh and Ir, derived from measurements, the mean absolute error was 0.33 eV (29% of the mean size) in rev-vdW-DF2, 0.49 (43%) in r²SCAN+rVV10, 0.33 (29%) in optB88-vdW and 0.29 (25%) in RPBE. In rev-vdW-DF2, all of them were too strong. RPBE's error is mostly that of NH₃ and two alkanes, which it binds too weakly or not at all. In rev-vdW-DF2, 7 differences between them of over 0.2 eV (0.61 on average) were 25% off, and 100% had the right sign. So rev-vdW-DF2 missed our pass mark (0.2 eV and 25%, with differences under 50% off and 85% right in sign). Trends between faces are barely tested. No measured case had a halogen, a precursor or a large ligand, or was on Mo or a compound.", "A random 75 early fragments were searched again, about three times as hard and from another seed. In rev-vdW-DF2 that found a state over 0.1 eV lower (3% of a mean formation energy) in 6 of them, by at most 0.8 eV. The larger ones among them had had about 50 to 65 starts on PET-MAD, where later ones have 112."], "first_starts_that_became_something_else_on_PET-MAD": {"SiH2SiH2* + H*": 7, "SiH2SiH* + 2 H*": 5, "SiH3SiH* + H*": 5}, "in_rev-vdW-DF2": {"bonded": "Si to 2 Ir; Si to 1 Ir and 1 Si; H to 1 Si", "bonds_to_the_slab_Å": {"Si1–Ir(s)": [2.33, 2.41], "Si4–Ir(s)": [2.41], "Si4–Si(s)": [2.5], "H6–Si(s)": [1.7]}, "own_bonds_Å": {"Si1–H2": 1.51, "Si1–H3": 1.5, "Si1–Si4": 2.74, "Si4–H5": 1.49, "Si4–H6": 1.67, "Si4–H7": 1.5}, "bader_charge_e": 0.72, "bader_charges_e": {"Si1": 1.99, "H2": -0.65, "H3": -0.65, "Si4": 1.99, "H5": -0.63, "H6": -0.71, "H7": -0.63}, "work_function_eV": {"clean": 4.95, "with_it": 4.75}, "d_band_centre_of_the_bonded_atoms_when_clean_eV": -2.11, "largest_move_of_a_slab_atom_Å": 0.45, "wavenumbers_cm-1": "91 94 215 273 306 364 445 509 525 536 581 639 793 891 945 1263 1428 2028 2110 2125 2161", "poses_and_their_eV_above_it_on_the_structures_mesh": [["Si to 2 Ir; Si to 1 Ir and 1 Si; H to 1 Si", 0.0], ["Si to 2 Ir; H to 1 Ir", 0.49]], "structure_Å": "Si1 0.00 0.00 1.41; H2 -0.87 -0.64 2.47; H3 0.84 0.99 2.14; Si4 0.93 -2.50 2.01; H5 -0.26 -3.22 2.54; H6 1.90 -3.84 1.79; H7 1.76 -1.97 3.14; Ir(s) -0.89 0.47 -0.70; Ir(s) 1.13 -1.45 -0.15; Si(s) 1.94 -3.76 0.09"}, "run_times": ["a search for a fragment's poses with the learned potential PET-MAD (103 atoms): 448 s on 16 vCPUs (Intel Xeon).", "relaxations with a learned potential, and not DFT (103 atoms): 14 s on one shared H100.", "rev-vdW-DF2 relaxation of a slab, 4 runs (96 to 103 atoms): 55 to 446 s each on 16 vCPUs (AMD EPYC, Intel Xeon).", "rev-vdW-DF2 single point on a slab, with a search for lower electronic states, 3 runs (96 to 103 atoms): 29 to 416 s each on 16 vCPUs (AMD EPYC, Intel Xeon).", "r²SCAN+rVV10 single point on a slab, with a search for lower electronic states, 2 runs (96 to 103 atoms): 116 to 153 s each on 16 vCPUs (AMD EPYC).", "optB88-vdW single point on a slab, with a search for lower electronic states, 2 runs (96 to 103 atoms): 31 to 131 s each on 16 vCPUs (AMD EPYC, Intel Xeon).", "RPBE single point on a slab, with a search for lower electronic states, 2 runs (96 to 103 atoms): 21 to 29 s each on 16 vCPUs (AMD EPYC).", "rev-vdW-DF2 force constants of an adsorbate by finite differences in the DFT code, 2 runs (103 atoms): 545 to 1,121 s each on 16 vCPUs (AMD EPYC, Intel Xeon)."]}